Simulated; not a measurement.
{"formula": "Hf2ZrNi4As4", "space_group": "Pm", "property": "Bader charges", "method": {"name": "r²SCAN, with Bader's analysis of the density", "program": "our DFT code", "known_error": "In our tests on over 100 crystals, our DFT code's and VASP's mean charges of an element differed by 0.01 e in the median, and by about 0.3 e at most, in perchlorates, where our DFT code's match a calculation with all the electrons."}, "notes": ["Sites are numbered by element in the order of the structure's list, and are given only where an element's atoms differ by 0.05 e or more.", "A Bader charge is not an oxidation state: in a salt it's usually smaller, and in an alloy it also counts how the atoms share the space.", "Our own script averages the atoms' charges, and gives any maximum of the density on a bond between two like atoms of a non-metal or metalloid to those atoms.", "Electrons between the atoms, as in an electride, count as an atom's unless the density has a maximum there.", "The values leave out spin–orbit coupling."], "values": {"mean_charges_e": {"Hf": 1.65, "Zr": 1.6, "Ni": -0.22, "As": -1.01}, "charges_of_unlike_sites_e": {"Hf1": 1.61, "Hf2": 1.7, "Ni1": -0.12, "Ni2": -0.23, "Ni3": -0.26, "Ni4": -0.25, "As1": -0.83, "As2": -0.93, "As3": -1.24, "As4": -1.03}, "mean_basin_volumes_Å3": {"Hf": 13.5, "Zr": 13.7, "Ni": 13.0, "As": 20.6}}, "structure": {"cell": {"a": 6.415, "b": 3.8, "c": 7.185, "beta": 89.96}, "sites": [["Hf", "1a", 0, 0, 0], ["Hf", "1b", 0.0497, 0.5, 0.6231], ["Zr", "1a", 0.5085, 0, 0.1362], ["Ni", "1a", 0.382, 0, 0.7559], ["Ni", "1a", 0.9111, 0, 0.3747], ["Ni", "1b", 0.1633, 0.5, 0.2535], ["Ni", "1b", 0.6824, 0.5, 0.8728], ["As", "1a", 0.289, 0, 0.4406], ["As", "1a", 0.753, 0, 0.6832], ["As", "1b", 0.2964, 0.5, 0.935], ["As", "1b", 0.7893, 0.5, 0.2118]], "relaxed_in": "r²SCAN", "starting_structure": "a calculated one from the Open Quantum Materials Database"}, "ground_state": {"method": "r²SCAN", "program": "our DFT code", "energy_above_hull_meV_per_atom": 18, "magnetic_order": "none"}, "run_times": {"this_property": ["Our DFT code, r²SCAN single point with Bader charges (11 atoms, 500 k-points): 37 s on 16 vCPUs (AMD EPYC)."]}}